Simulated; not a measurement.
{"defect": "a vacancy of Se", "place": "1.6 Å into the monolayer WSe₂ from interface 2, monolayer WSe₂ over h-BN", "stack": "h-BN on monolayer WSe₂", "series": ["the Se vacancy in a stack of h-BN on monolayer WSe₂, by its depth at interface 2, monolayer WSe₂ over h-BN"], "model": "The clean cell has 216 atoms and is 13.2 × 11.4 Å in the plane. It repeats 6 Å of monolayer WSe₂ and 10 Å of h-BN, with no vacuum. The periodic stack alternates unstrained monolayer WSe₂ with three layers of h-BN, which are turned to fit its cell and compressed by about 0.4%. No bond crosses the van der Waals gaps. Its atoms and its period were relaxed in r²SCAN+rVV10, from one relative shift of the layers.", "method": "Plane-wave PAW DFT in our DFT code, with waves that fade out about a cutoff of 510 eV and end at 561, the one k-point (¼, ¼, ¼) and 0.01 eV of Gaussian smearing. The meta-GGA r²SCAN and the screened hybrid HSE06 each relaxed all the atoms, at a fixed lattice. In this stack r²SCAN has rVV10 and HSE06 has D3(BJ), and the others have no dispersion. In the model that corrects for periodic images, the sheet has its bulk crystal's permittivities over one layer's spacing, and a further 0.6 Å of vacuum, with smoothed edges, parts it from the insulator on each side. That width was fitted to the far atoms' potentials in 58 charged states of such stacks with glasses, and in five with h-BN. The learned potential PET-MAD, which knows no charge, relaxed 48 starts near this site and proposed 6 forms. Rough neutral single points, and then the relaxed states' orbitals, suggested which charges could be stable with the Fermi level between about -0.2 and 2.0 eV on HSE06's scale below. No charge past ±4 was tried, nor past ±2 in a cell that differs from the clean one only by an O atom or an added H. r²SCAN relaxed the likeliest forms, and some that were built by rule, with the charge +2, +1, 0, −1, −2, −3 or −4. In each charge that it held, it also relaxed any new form among the lowest two that another learned potential found from those forms and 32 or more distortions. That search had two rounds, whose starts and forms are counted together, repeats included. The second had more and other distortions, and handed up to twice as many forms to r²SCAN. HSE06 relaxed the lowest of them and further starts, with the charge +1, 0, −1, −2 or −3. Each charge's lowest state was then solved again, in every functional, with a free spin and a search for lower electronic states. A charge counts only if it stays at the defect. Its periodic images are removed by this study's own solution of Komsa and Pasquarello's model, with a Gaussian charge and a fitted dipole between layers of calculated permittivity, lined up at the far atoms. As a check, HSE06 relaxed each state again in a cell of twice the area, without that search. A layer's band edges are calculated apart, in the same functional on a k-mesh, and lined up by the potential at its inner atoms. They are the bulk material's, and lack a thin layer's confinement, though a monolayer's are those of the lone sheet. A crystal's have r²SCAN's shift from spin–orbit coupling, which nothing else has, and a glass's lie in the tails of its bands. No energy has vibrations or temperature.", "known_errors": "Against 10 measured levels of dangling bonds at Si and SiC under SiO₂, HSE06 was 0.58 eV off on average (28% of the gap). That failed our check, as it did no better between like cases than predicting no change. On Si its +1/0 levels were on average 0.31 eV too low (28%), and its 0/−1 levels 0.13 eV too high (12%). On SiC those of a C adatom over a second-layer C, which may not be the measured centre, were 2.01 eV too high (62%). Against 46 measured levels of main-group defects in bulk crystals, placed in the middle of such stacks' channels, HSE06 gave a value for 43, and was 0.13 eV off on average (7% of the gap). That missed our marks, but beat predicting no change between like cases. Against 24 measured levels of transition metals placed likewise, HSE06 was 0.18 eV off on average (13% of the gap). That passed our check. Against 9 measured levels in insulators, which are less surely assigned, HSE06 gave a value for 7, and was 0.54 eV off on average (8% of the insulator's calculated gap), mostly too low. That missed our marks, but beat predicting no change between like cases. Against 36 measured valence offsets at insulators, HSE06 was 0.73 eV off on average (36% of their size), mostly too low. That missed our marks, but beat predicting no change between like cases. HSE06's isotropic hyperfine couplings were a median of 22% from 9 measured ones. That missed our marks, but beat predicting no change between like cases. A 4×4 k-mesh moved r²SCAN's formation energies of seven defects by up to 0.03 eV (about 1%) in a stack on Si that is 12 Å wide, and a Si vacancy's by 0.18 eV (about 5%) in one of 11 Å. The search for forms had one round unless the method says two, and it can miss a lower one, above all in a glass. After one round, a harder search put some charge over 0.1 eV lower in r²SCAN in 18 of 70 random defects, by 0.55 eV on average (19% of those formation energies) and up to 1.3. After two, a third round did so in 8 of 50 others, by 0.47 eV on average (23% of those formation energies) and up to 1.0. A state with fewer than two unpaired electrons had our DFT code's light search for lower electronic states, and its standard one lowered none of 180 such states. In 139 defects, VASP's r²SCAN levels on the same structures differed by 0.02 eV on average (0.8% of the first layer's HSE06 gap).", "notes": ["In HSE06's charge 0, −1 and −2 the whole sheet has slid along the film, as only so small a cell allows. That is in its energy.", "In HSE06's charge 0, −1 and −2 the atoms that have moved or rebonded reach nearly or right across the cell, so that form may need its own periodic images. ", "At a level outside the gap of monolayer WSe₂, one of the two charges would in time give its carrier to those bands. It stays at the defect here, since this thin cell's gap is wider or its own atoms hold it."], "conventions": "Edges, levels and orbitals count from each functional's own valence edge of monolayer WSe₂, where that layer comes nearest to the defect. A formation energy has the Fermi level there, and exchanges atoms with trigonal Se. A solid element has its r²SCAN structure, a dense k-mesh, and no spin unless it's Cr, Mn, Fe, Co or Ni. Atoms keep their numbers in the clean stack. The near atoms' places count from the defect's centre, with z across the layers. Each is at its periodic image nearest that, so a bond may cross the cell's edge. An IAO charge is an atom's charge in our DFT code's intrinsic atomic orbitals. A distortion leaves out any shift of the whole sheet against the film, or between the layers of h-BN.", "the_site_in_the_clean_stack_in_HSE06": {"atoms": [{"atom": "Se11", "bonds_angstrom": ["W 2.518", "W 2.519", "W 2.521"], "bond_angles_degrees": [81.8, 81.8, 81.9], "iao_charge": -0.15}], "distances_between_its_neighbours_angstrom": [3.3, 3.3, 3.3]}, "band_edges_eV": {"HSE06": {"monolayer WSe₂": {"valence": 0.0, "conduction": 1.75}, "h-BN": {"valence": -1.5, "conduction": 4.03}}, "HISS": {"monolayer WSe₂": {"valence": 0.0, "conduction": 1.82}, "h-BN": {"valence": -1.81, "conduction": 4.43}}, "TASK": {"monolayer WSe₂": {"valence": 0.0, "conduction": 1.49}, "h-BN": {"valence": -1.31, "conduction": 4.57}}, "r²SCAN": {"monolayer WSe₂": {"valence": 0.0, "conduction": 1.41}, "h-BN": {"valence": -1.11, "conduction": 3.63}}, "G₀W₀ from HSE06, in the bulk crystal, on HSE06's scale, with no like correction to the defect's levels": {"known_error": "G₀W₀'s edges aren't shown to be better than the hybrids'. It has no vertex terms or vibrations, its gap of Si is 1.41 eV, or 26% over the 1.12 measured at room temperature, and a start from r²SCAN made seven crystals' gaps 6 to 15% narrower.", "h-BN": {"valence": -2.51, "conduction": 4.23}}}, "lowest held charges as the Fermi level rises through the gap of monolayer WSe₂": {"HSE06": ["0", "−1"], "HISS": ["0", "−1"], "TASK": ["0", "−1"], "r²SCAN": ["0", "−1"]}, "charge_transition_levels": [{"charges": "0/−1", "eV": {"HSE06": 1.26, "HISS": 1.2, "TASK": 1.15, "r²SCAN": 1.11}, "against monolayer WSe₂": {"in the gap": ["HSE06", "HISS", "TASK", "r²SCAN"]}, "in_HSE06": {"both_charges_can_be_the_lowest": true, "mass_weighted_distortion_angstrom_root_u": 2.4, "from the edges of monolayer WSe₂, eV": {"over_valence": 1.26, "under_conduction": 0.49}, "from the edges of h-BN, eV": {"over_valence": 2.76, "under_conduction": 2.77}, "at the fixed atoms of charge 0": {"vertical_level_eV": 1.41, "relaxation_energy_eV": 0.15}, "at the fixed atoms of charge −1": {"vertical_level_eV": 1.12, "relaxation_energy_eV": 0.14}}}, {"charges": "−1/−2", "eV": {"HSE06": 2.0, "HISS": 2.12, "TASK": 1.96, "r²SCAN": 1.79}, "against monolayer WSe₂": {"over the conduction edge": ["HSE06", "HISS", "TASK", "r²SCAN"]}, "in_HSE06": {"both_charges_can_be_the_lowest": true, "mass_weighted_distortion_angstrom_root_u": 3.3, "from the edges of monolayer WSe₂, eV": {"over_valence": 2.0, "under_conduction": -0.25}, "from the edges of h-BN, eV": {"over_valence": 3.5, "under_conduction": 2.03}, "at the fixed atoms of charge −1": {"vertical_level_eV": 2.15, "relaxation_energy_eV": 0.15}, "at the fixed atoms of charge −2": {"vertical_level_eV": 1.84, "relaxation_energy_eV": 0.16}}}], "U = E(q+1) + E(q−1) − 2E(q), in eV, by q": {"−1": {"HSE06": 0.74, "HISS": 0.92, "TASK": 0.81, "r²SCAN": 0.68}}, "charge_states": [{"charge": "0", "formation_energy_eV": {"HSE06": 3.61, "HISS": 3.17, "r²SCAN": 3.05}, "in_HSE06": {"net_spin_moment_mu_B": 0, "atoms": [{"atom": "W23", "bonds_angstrom": {"Se10": 2.487, "Se13": 2.512, "Se24": 2.514, "Se14": 2.523, "Se25": 2.523, "W9": 3.083, "W20": 3.087}, "iao_charge": 0.3, "iao_charge_in_the_clean_stack": 0.32}, {"atom": "W9", "bonds_angstrom": {"Se10": 2.485, "Se2": 2.512, "Se4": 2.513, "Se5": 2.524, "Se3": 2.524, "W23": 3.083, "W20": 3.086}, "iao_charge": 0.3, "iao_charge_in_the_clean_stack": 0.32}, {"atom": "W20", "bonds_angstrom": {"Se10": 2.487, "Se21": 2.514, "Se7": 2.514, "Se22": 2.524, "Se8": 2.525, "W9": 3.086, "W23": 3.087}, "iao_charge": 0.3, "iao_charge_in_the_clean_stack": 0.32}], "distances_across_the_defect_angstrom": {"W23–W9": 3.08, "W9–W20": 3.09, "W23–W20": 3.09}, "largest_move_of_a_host_atom_angstrom": {"within 5 Å": 0.94, "beyond": 0.84}, "localised_orbitals": [{"eV": 1.45, "spin": "both", "filling": 0.0, "share_on_the_near_atoms": 0.67, "largest_shares": {"W20": 0.22, "W23": 0.18, "W9": 0.14}}, {"eV": 1.5, "spin": "both", "filling": 0.0, "share_on_the_near_atoms": 0.7, "largest_shares": {"W9": 0.22, "W23": 0.18, "W20": 0.14}}], "included_correction_for_periodic_images_eV": 0.0, "near_atoms_angstrom": {"W23": [0.13, 0.87, 1.72], "Se14": [-1.47, 1.86, 0.04], "Se25": [1.72, 1.87, 0.04], "W9": [-1.42, -1.8, 1.72], "W20": [1.67, -1.8, 1.72], "Se5": [-3.07, -0.91, 0.03], "N86": [0.29, -0.69, -3.31], "Se22": [3.32, -0.91, 0.03], "B91": [0.76, 0.67, -3.33], "Se10": [0.12, -0.92, 3.45], "B61": [-1.12, -0.96, -3.32], "W12": [-3.14, 0.98, 1.68], "N92": [-0.18, 1.76, -3.34], "W35": [3.39, 0.98, 1.68], "N62": [-2.07, 0.13, -3.34], "Se3": [-1.47, -3.68, 0.03], "B85": [1.23, -1.77, -3.34], "Se8": [1.73, -3.68, 0.03], "Se13": [-1.49, 1.94, 3.32], "Se24": [1.74, 1.94, 3.32], "Se4": [-3.15, -0.94, 3.31], "Se21": [3.4, -0.94, 3.32], "Se2": [-1.53, -3.73, 3.32], "Se7": [1.79, -3.74, 3.32]}}}, {"charge": "−1", "formation_energy_eV": {"HSE06": 4.87, "HISS": 4.37, "r²SCAN": 4.15}, "in_HSE06": {"net_spin_moment_mu_B": 1, "atoms": [{"atom": "W23", "bonds_angstrom": {"Se13": 2.484, "Se10": 2.493, "Se14": 2.51, "Se25": 2.536, "Se24": 2.538, "W9": 3.031}, "iao_charge": 0.26, "iao_charge_in_the_clean_stack": 0.32}, {"atom": "W9", "bonds_angstrom": {"Se10": 2.484, "Se4": 2.521, "Se5": 2.524, "Se3": 2.528, "Se2": 2.531, "W23": 3.031, "W20": 3.086}, "iao_charge": 0.29, "iao_charge_in_the_clean_stack": 0.32}, {"atom": "W20", "bonds_angstrom": {"Se7": 2.486, "Se10": 2.494, "Se8": 2.512, "Se21": 2.528, "Se22": 2.532, "W9": 3.086}, "iao_charge": 0.27, "iao_charge_in_the_clean_stack": 0.32}], "distances_across_the_defect_angstrom": {"W23–W9": 3.03, "W9–W20": 3.09, "W23–W20": 3.25}, "largest_move_of_a_host_atom_angstrom": {"within 5 Å": 0.99, "beyond": 0.95}, "hirshfeld_spins": {"W20": 0.51, "W23": 0.43, "W9": -0.08}, "hyperfine_couplings_MHz": [{"atom": "W9", "isotope": "W-183", "isotropic": -59.0, "principal_values": [-70.1, -55.5, -51.4]}, {"atom": "W20", "isotope": "W-183", "isotropic": -16.1, "principal_values": [-47.6, -6.5, 5.9]}, {"atom": "W23", "isotope": "W-183", "isotropic": -16.2, "principal_values": [-42.8, -5.6, -0.1]}, {"atom": "Se24", "isotope": "Se-77", "isotropic": 3.9, "principal_values": [-13.3, -3.1, 28.0]}], "localised_orbitals": [{"eV": 0.15, "spin": "down", "filling": 1.0, "share_on_the_near_atoms": 0.43, "largest_shares": {"W9": 0.13, "W23": 0.1, "W20": 0.09, "W1": 0.05}}, {"eV": 1.11, "spin": "up", "filling": 1.0, "share_on_the_near_atoms": 0.69, "largest_shares": {"W20": 0.28, "W23": 0.25, "W9": 0.05}}, {"eV": 2.22, "spin": "down", "filling": 0.0, "share_on_the_near_atoms": 0.58, "largest_shares": {"W20": 0.18, "W23": 0.14, "W9": 0.11, "W6": 0.06}}, {"eV": 2.3, "spin": "up", "filling": 0.0, "share_on_the_near_atoms": 0.66, "largest_shares": {"W9": 0.3, "W23": 0.14, "W20": 0.11}}, {"eV": 2.38, "spin": "down", "filling": 0.0, "share_on_the_near_atoms": 0.64, "largest_shares": {"W9": 0.26, "W23": 0.15, "W20": 0.11}}], "included_correction_for_periodic_images_eV": 0.07, "near_atoms_angstrom": {"W23": [0.2, 0.9, 1.74], "Se14": [-1.35, 1.87, 0.02], "Se25": [1.83, 1.85, 0.05], "W9": [-1.24, -1.77, 1.69], "Se5": [-2.92, -0.9, 0.02], "W20": [1.85, -1.9, 1.74], "N86": [0.25, -0.68, -3.32], "B91": [0.72, 0.68, -3.34], "Se10": [0.3, -0.92, 3.44], "W12": [-3.01, 0.99, 1.67], "Se22": [3.46, -0.95, 0.04], "B61": [-1.16, -0.95, -3.33], "N92": [-0.22, 1.77, -3.36], "Se3": [-1.31, -3.68, 0.03], "B85": [1.19, -1.77, -3.34], "N62": [-2.11, 0.14, -3.35], "W35": [3.54, 0.96, 1.67], "Se13": [-1.38, 1.95, 3.34], "Se8": [1.88, -3.73, 0.02], "Se24": [1.9, 1.92, 3.32], "Se4": [-2.99, -0.94, 3.29], "Se21": [3.57, -0.94, 3.32], "Se2": [-1.37, -3.73, 3.29], "Se7": [1.94, -3.8, 3.34]}}}, {"charge": "−2", "formation_energy_eV": {"HSE06": 6.87, "HISS": 6.49, "r²SCAN": 5.94}, "in_HSE06": {"net_spin_moment_mu_B": 0, "atoms": [{"atom": "W23", "bonds_angstrom": {"Se13": 2.475, "Se10": 2.498, "Se14": 2.499, "Se25": 2.559, "Se24": 2.587, "W9": 2.831, "W12": 3.147}, "iao_charge": 0.27, "iao_charge_in_the_clean_stack": 0.32}, {"atom": "W9", "bonds_angstrom": {"Se4": 2.49, "Se10": 2.491, "Se5": 2.505, "Se3": 2.559, "Se2": 2.591, "W23": 2.831}, "iao_charge": 0.28, "iao_charge_in_the_clean_stack": 0.32}, {"atom": "W20", "bonds_angstrom": {"Se7": 2.483, "Se10": 2.489, "Se21": 2.497, "Se8": 2.52, "Se22": 2.525}, "iao_charge": 0.18, "iao_charge_in_the_clean_stack": 0.32}], "distances_across_the_defect_angstrom": {"W23–W9": 2.83, "W9–W20": 3.2, "W23–W20": 3.26}, "largest_move_of_a_host_atom_angstrom": {"within 5 Å": 1.17, "beyond": 1.11}, "localised_orbitals": [{"eV": 0.51, "spin": "both", "filling": 1.0, "share_on_the_near_atoms": 0.47, "largest_shares": {"W23": 0.13, "W20": 0.12, "W35": 0.06, "W32": 0.06}}, {"eV": 1.9, "spin": "both", "filling": 1.0, "share_on_the_near_atoms": 0.66, "largest_shares": {"W20": 0.29, "W23": 0.13, "W9": 0.1}}, {"eV": 3.13, "spin": "both", "filling": 0.0, "share_on_the_near_atoms": 0.43, "largest_shares": {"W23": 0.13, "W9": 0.11, "W20": 0.07, "W1": 0.07}}], "included_correction_for_periodic_images_eV": 0.32, "near_atoms_angstrom": {"W23": [-0.03, 0.65, 1.71], "Se14": [-1.53, 1.69, -0.01], "Se25": [1.68, 1.63, 0.08], "W9": [-1.42, -1.82, 1.68], "Se5": [-3.09, -1.03, -0.01], "W20": [1.77, -2.07, 1.8], "N86": [0.28, -0.64, -3.31], "B91": [0.76, 0.72, -3.33], "Se22": [3.34, -1.13, 0.05], "B61": [-1.13, -0.91, -3.32], "Se10": [0.18, -1.12, 3.46], "W12": [-3.18, 0.83, 1.68], "N92": [-0.19, 1.81, -3.35], "W35": [3.43, 0.76, 1.68], "B85": [1.23, -1.73, -3.33], "N62": [-2.07, 0.18, -3.35], "Se3": [-1.43, -3.8, 0.06], "Se13": [-1.52, 1.78, 3.34], "Se24": [1.72, 1.71, 3.28], "Se8": [1.77, -3.87, 0.04], "Se4": [-3.15, -1.09, 3.31], "Se21": [3.48, -1.11, 3.35], "Se2": [-1.49, -3.87, 3.26], "Se7": [1.82, -4.0, 3.35]}}}], "to_add_to_HSE06's_formation_energies_eV": {"with Se from monolayer WSe₂ that is in equilibrium with the element W": -0.95}, "HSE06's levels beyond that range, without the electronic search, eV": {"−2/−3": 2.81}, "charges_tried_and_not_held": {"HSE06": {"+1": "a hole lay in the stack's own filled states, wholly or in part"}, "r²SCAN": {"+2": "a hole lay in the stack's own filled states, wholly or in part", "+1": "a hole lay in the stack's own filled states, wholly or in part"}}, "agreement_of_the_functionals": {"formation_energies_of_one_sign": "3 of 3"}, "run_times": ["r²SCAN relaxation in our DFT code, 4 runs (215 to 216 atoms): 44 to 444 s each on 16 vCPUs (AMD EPYC, AMD EPYC 9755, Intel Xeon).", "search of the defect's forms with the learned potential PET-MAD, 2 runs (215 atoms): 149 to 199 s each on 16 vCPUs (AMD EPYC).", "r²SCAN single point with a search for lower states in our DFT code, 2 runs (215 to 216 atoms): 251 to 278 s each on 16 vCPUs (AMD EPYC, Intel Xeon).", "r²SCAN rough single points on the proposed forms in our DFT code (215 atoms): 66 s on 16 vCPUs (Intel Xeon).", "r²SCAN relaxation in our DFT code, 17 runs (215 atoms): 13 to 43 s each on one H100.", "relaxations with a learned potential, and not DFT, 6 runs (215 atoms): 4 to 9 s each on one shared H100.", "r²SCAN single point with a search for lower states in our DFT code, 2 runs (215 atoms): 18 to 20 s each on one H100.", "HSE06 relaxation in our DFT code, 2 runs (215 to 216 atoms): 590 to 2,804 s each on 16 vCPUs (AMD EPYC).", "HSE06 single point with a search for lower states in our DFT code (216 atoms): 38 s on one H200.", "HSE06 relaxation in our DFT code, 7 runs (215 to 432 atoms): 14 to 60 s each on one H100.", "HSE06 single point with a search for lower states in our DFT code, 4 runs (215 atoms): 38 to 71 s each on one H100.", "HSE06 single point with a search for lower states in our DFT code, 3 runs (215 atoms): 816 to 3,195 s each on 32 vCPUs (AMD EPYC, Intel Xeon).", "HISS single point with a search for lower states in our DFT code, 2 runs (215 atoms): 59 to 128 s each on one H100.", "HISS single point with a search for lower states in our DFT code (216 atoms): 53 s on one H200.", "HISS single point with a search for lower states in our DFT code (215 atoms): 1,107 s on 32 vCPUs (AMD EPYC).", "TASK single point with a search for lower states in our DFT code, 2 runs (215 atoms): 19 to 36 s each on one H100.", "TASK single point with a search for lower states in our DFT code, 2 runs (215 to 216 atoms): 219 to 246 s each on 16 vCPUs (AMD EPYC).", "HSE06 relaxation in our DFT code (431 atoms): 2,928 s on 60 vCPUs (AMD EPYC)."]}